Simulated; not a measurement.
{"formula": "GeVSe3", "space_group": "P-1", "property": "relaxed structure and formation energy", "method": {"name": "r²SCAN+rVV10", "program": "dft", "known_error": "On layered crystals in our tests, it missed measured formation enthalpies by 0.08 eV per atom and volumes by 1.9% on average. Its competing phases and elements may have used any of our builds. Put on one zero, their energies agreed within 0.13 meV per atom in nine of ten, but about one magnetic run in fifty ended in another state."}, "notes": ["A learned potential took the relaxation's first steps, and DFT finished it. No distortion of lower symmetry was looked for, except any that an order of spins or orbitals brings, so the crystal may be unstable against one.", "The hull is built from a list of measured and predicted phases of these elements, in the same method. Most of those were relaxed by a learned potential and then loosely by DFT, which in a few left the potential's cell as it was.", "In our tests the cohesive energies of 22 transition metals missed by 0.4 eV per atom on average, and a compound carries its elements' errors in proportion.", "A label such as Se1 counts that element's sites, in the structure's order.", "The crystal's structure is within 0.1 Å of space group R-3.", "The formation energy is relative to diamond Ge, bcc V and trigonal Se.", "Our list of phases has no other structure of this formula, so none was compared.", "Its gap is called direct or indirect in the zone of the magnetic cell, which is twice as large as the crystal's primitive cell and folds its bands.", "Without a U, the gap in r²SCAN+rVV10 of a compound with moments on an open d shell can be several times too narrow.", "r²SCAN+rVV10 can choose the wrong magnetic order, or give one to a crystal that really has none."], "structure": {"cell": {"a": 6.375, "b": 6.377, "c": 7.408, "alpha": 64.6, "beta": 64.39, "gamma": 60.05}, "sites": [["Ge", "2i", 0.061, 0.0609, 0.3174], ["V", "2i", 0.3339, 0.3341, 0.4981], ["Se", "2i", 0.0829, 0.4494, 0.2478], ["Se", "2i", 0.2799, 0.9172, 0.7521], ["Se", "2i", 0.4491, 0.721, 0.2472]], "relaxed_in": "r²SCAN+rVV10", "before_relaxation": {"source": "a calculated one from the Alexandria database", "space_group": "P-1", "cell": {"a": 6.364, "b": 6.367, "c": 7.836, "alpha": 66.57, "beta": 66.73, "gamma": 61.15}, "sites": [["Ge", "2i", 0.0509, 0.0614, 0.3294], ["V", "2i", 0.3442, 0.3467, 0.4993], ["Se", "2i", 0.0751, 0.4485, 0.2676], ["Se", "2i", 0.2959, 0.9233, 0.7307], ["Se", "2i", 0.4413, 0.7199, 0.256]]}}, "values": {"formation_energy_eV_per_atom": -0.622, "energy_above_hull_meV_per_atom": 23, "cohesive_energy_eV_per_atom": 4.04, "band_gap_eV": 0.62, "gap_is_direct": false, "least_direct_gap_eV": 0.66, "density_g_per_cm3": 5.29, "volume_Å3_per_atom": 22.63, "magnetic_order": "antiferromagnetic", "kind_of_order_is_decided_in_this_method": true, "net_moment_μB_per_formula_unit": 0.0, "dimensions_of_bonding": 2, "is_polar": false, "nearest_neighbours_Å": {"Ge–Ge": 2.35, "Ge–Se": 2.36, "V–Se": 2.59}, "neighbours": {"Ge": "1 Ge at 2.35 Å and 3 Se (1 at 2.36 and 2 at 2.37 Å) [GeSe₃, with angles of 116 and 117°]", "V": "6 Se (1 at 2.59, 3 at 2.60 and 2 at 2.61 Å) [VSe₆ octahedron, angles 85 to 100°]", "Se1": "1 Ge at 2.37 Å and 2 V at 2.60 Å", "Se2": "1 Ge at 2.37 Å and 2 V at 2.59 and 2.61 Å", "Se3": "1 Ge at 2.36 Å and 2 V at 2.60 and 2.61 Å"}, "shortest_distances_of_other_pairs_Å": {"V–V": 3.68, "Ge–V": 3.86}, "lowest_mixture_of_other_formulas": [{"formula": "V3Se4", "space_group": "C2/m", "share_of_atoms": 0.467, "formation_energy_eV_per_atom": -1.055, "structure_is_from": "the Materials Project"}, {"formula": "GeSe2", "space_group": "I-42d", "share_of_atoms": 0.4, "formation_energy_eV_per_atom": -0.301, "structure_is_from": "the Materials Project"}, {"formula": "GeSe", "space_group": "R-3m", "share_of_atoms": 0.133, "formation_energy_eV_per_atom": -0.242, "structure_is_from": "Alexandria"}], "energy_above_that_mixture_meV_per_atom": 23}, "notes_on_the_results": {"notes": ["Through its 3 Se, Ge shares corners with 6 V. Through its 6 Se, V shares edges with 3 V, and corners with 6 Ge.", "The strongest bonds, judged by their lengths, form layers, and the shortest contact between those is Se–Se at 3.78 Å.", "The GeSe in the mixture lies 29 meV per atom below a measured form, which is in space group Pnma (COD 1528768)."]}, "run_times": {"relaxation_and_ground_state": ["The learned potential PET-OMat, first guess at the structure, which DFT may not use (10 atoms): 10 s on 4 vCPUs (AMD EPYC).", "r²SCAN+rVV10 single point, 17 runs (spin-polarised): from 8 s (10 atoms, 48 k-points) to 26 s (20 atoms, 90 k-points, light settings) on 16 vCPUs (AMD EPYC), summing to 3.8 min.", "r²SCAN+rVV10 single point (10 atoms, 80 k-points, light settings): 13 s on 4 vCPUs (AMD EPYC).", "r²SCAN+rVV10 relaxation, 5 runs (spin-polarised): from 13 s (10 atoms, 80 k-points, 2 steps) to 44 s (20 atoms, 40 k-points, 7 steps) on 16 vCPUs (AMD EPYC), summing to 2.3 min.", "r²SCAN+rVV10 single point with band energies, 2 runs (20 atoms, 90 k-points, spin-polarised): 51 s (bands at 59 k-points) and 63 s (bands at 193 k-points) on 16 vCPUs (AMD EPYC).", "Together these used 2.2 vCPU-hours."]}}